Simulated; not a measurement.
{"what": "Modifying a surface, as before an etch: O replaced by 2 F, on a rearranged form of bare monoclinic HfO₂(001)", "coverage": "3 exchanges in the cell, which is 2.8 per nm², or 3/4 for each (1×1) cell of the unreconstructed face", "series": "The coverage changes, through 1, 3, 6, 9 and 12 in the cell.", "method": "Plane-wave PAW DFT in our DFT code, with a smooth cutoff centred on 570 eV, a Γ-centred 2×2 mesh, a dipole correction, and Gaussian smearing of 0.02 eV, extrapolated to zero. Slabs and gases were relaxed in r²SCAN+rVV10. RPBE, rev-vdW-DF2 and HSE06 are single points on the r²SCAN+rVV10 structures and lattice, and of those only rev-vdW-DF2 has dispersion. The cell keeps the untreated lattice, so a modified layer can be strained. Energies have no zero-point, thermal or spin–orbit terms, and none is a barrier. Each slab's energy had a search for lower electronic states, spin-polarised ones included (a lighter one in HSE06). Each gas is the lowest of a few shapes, in each functional's own lowest spin, which needn't be the measured ground state.", "starting_surface": "Hf₃₂O₆₄, over 105.5 Å². The slab was cut from the bulk crystal, with 4 trilayers, of which the lowest is held. Its back is bare and relaxed. All that, and any count in its name, describes the surface as it was first made. A further search with nothing added, on learned potentials and then in DFT, found a rearranged form, which is the start here. Its energy against the first, in eV a cell, is -0.35 in r²SCAN+rVV10, -0.07 in RPBE and -0.15 in rev-vdW-DF2. Back bonds broken: 2 Hf–O. New ones: 2 Hf–O. A real surface needn't have this form.", "search": "Basin hopping with short anneals, on the learned potentials PET-MAD-XS and PET-MAD-S (1.6), which have no spin, tried 6,574 structures, with the added atoms on the surface, in its bonds and beneath it. From the lowest, 200 more were tried on another learned potential. The lowest from a search that began on the surface as it was first made was a start and a candidate too. The lowest structures on like materials and with other added elements were also tried here, first on a learned potential. The surface's own atoms could move, but none was added or lost beyond the exchange, which fixes only the net composition. A structure didn't count if a molecule had come off, if two like added atoms had bonded, if one lay among the held atoms, or if it stood over 6 Å above the starting top. DFT calculated 19 of them and relaxed 19, with PET-MAD-S choosing the optimiser's steps. The lowest in this cell needn't be the real surface's form, nor one that it can reach.", "known_errors": "This surface's values haven't been checked against measurements. On elemental metals, r²SCAN+rVV10 overbound 14 measured adatoms by a mean 12% of their bonds (0.41 eV), and RPBE erred by 5%. Against nine measured enthalpies of reactions among main-group gases, the bare electronic energies were off by a mean 2% (0.16 eV) in r²SCAN+rVV10, 8% in RPBE, 5% in rev-vdW-DF2 and 2% in HSE06. Against four of tungsten's fluorides, which also lack spin–orbit coupling, r²SCAN+rVV10 overbound by a mean 7% (0.9 eV). Removal energies haven't been checked against measurements, and aren't etch rates. They can jump by several eV between coverages, with how well the hole heals. Of about 1,600 whose remaining atoms another calculation also reached, a fifth were over 10% lower with the rest in its lowest known form. RPBE's removal energies can be far below the others'. In one test each on Si, TiN and HfO₂, relaxing the slabs in RPBE at its own volume raised them by 1, 5 and 19% (up to 0.65 eV), which closed under a fifth of that difference. A second search, twice as hard and from another seed, ended over 0.05 eV a cell above or below the first in 3 of 78 plain overlayers, and in 33 of 76 rebuilt layers. Those 33 differed by a median 3% of the mean reaction energy (0.04 eV), and four by over 10%. On the same structures and one k-point, VASP differed from our DFT code by a mean 0.7% in both 173 reaction energies (0.01 eV) and 100 removal energies (0.03 eV).", "lowest_structure_in_r²SCAN+rVV10": "The added atoms lie on the surface, and break none of its back bonds.", "reaction_energies_eV (negative is downhill)": [{"reaction": "O(surface) + 2 HF(g) → 2 F(surface) + H₂O(g)", "mean_from_the_starting_surface": {"r²SCAN+rVV10": -2.89, "RPBE": -2.13, "rev-vdW-DF2": -2.56, "HSE06": -2.56}, "methods_on_its_sign": "they agree", "mean_from_1_to_3_in_the_cell": {"r²SCAN+rVV10": -2.77, "RPBE": -1.95, "rev-vdW-DF2": -2.41, "HSE06": -2.45}}, {"reaction": "O(surface) + F₂(g) → 2 F(surface) + 1/2 O₂(g)", "mean_from_the_starting_surface": {"r²SCAN+rVV10": -6.03, "RPBE": -5.17, "rev-vdW-DF2": -5.56, "HSE06": -5.76}, "methods_on_its_sign": "they agree"}], "taking_off_an_atom": {"about": "The energy to take one atom of the surface into the gas, alone or with ligands from within 5 Å. PET-MAD-S ranked up to 12 unlike atoms that have enough within that reach, mostly with only their own and the nearest others, and DFT relaxed what the easiest of those left behind. That had no further search, so each value is an upper bound on its reaction's energy in this cell. A lone atom was taken from a modified site. Bonds and moves are net changes, since a like atom can drop into the hole. Only these products were tried.", "from_this_surface": [{"leaves_as": "HfF₄(g)", "its_unpaired_electrons_in_r²SCAN+rVV10": 0, "energy_eV": {"r²SCAN+rVV10": 6.99, "RPBE": 3.85, "rev-vdW-DF2": 5.93, "HSE06": 5.67}, "methods_on_the_sign": "they agree", "bonds_cut": {"Hf–O": 4, "Hf–F": 6}, "net_bonds_gained_by_the_rest": {"Hf–O": 1}, "its_ligands": "It had 2 of its 4 ligands, and took 2 from other atoms.", "atoms_tried": 7, "largest_move_of_the_rest_Å": 1.85}]}, "the_modified_layer": {"about": "All in r²SCAN+rVV10, as means over each group. For the surface's own atoms, two numbers are the values before and after the modification. Bonds are judged by distance. A back bond joins two of the starting surface's atoms, other than H and terminal groups, and counts as broken once it's 25% longer or another atom has gone into it. ICOHP (more negative for a stronger covalent bond, and not a bond energy) and the bond order ICOBI come from our DFT code's own, still provisional projection, and compare only between bonds of the same elements. Bader's charges are left out where their basins are in doubt. Löwdin's depend on the projection, and show only trends.", "added_atoms": [{"atoms": "6 F, bonded to 2 Hf", "height_over_those_Å": 1.02, "Bader_charge_e": -0.77, "Löwdin_charge_e": -0.46, "F–Hf": {"length_Å": 2.132, "range_Å": [2.04, 2.2], "ICOHP_eV": -3.96, "ICOBI": 0.4}}], "lowest_and_highest_added_atom_over_the_starting_top_Å": [-0.53, 0.25], "mean_distance_to_the_nearest_like_added_atom_Å": {"F": 2.51}, "the_surface's_atoms": [{"atoms": "1 Hf, bonded to 1 F of the added atoms", "rise_Å": 0.12, "Bader_charge_e": [2.65, 2.72], "change_of_Löwdin_charge_e": 0.09, "back_bonds_an_atom": {"before": 6.0, "kept": 6.0}, "kept_back_bonds": {"to": "O", "length_Å": [2.127, 2.199], "ICOHP_eV": [-5.03, -4.43], "ICOBI": [0.623, 0.556]}}, {"atoms": "4 Hf, bonded to 2 F of the added atoms", "rise_Å": 0.01, "Bader_charge_e": [2.65, 2.74], "change_of_Löwdin_charge_e": 0.09, "back_bonds_an_atom": {"before": 5.2, "kept": 4.2, "lost_in_the_exchange": 1.0}, "kept_back_bonds": {"to": "O", "length_Å": [2.091, 2.093], "ICOHP_eV": [-5.08, -5.18], "ICOBI": [0.636, 0.656]}}, {"atoms": "1 Hf, bonded to 3 F of the added atoms", "rise_Å": -0.04, "Bader_charge_e": [2.67, 2.81], "change_of_Löwdin_charge_e": 0.17, "back_bonds_an_atom": {"before": 6.0, "kept": 4.0, "lost_in_the_exchange": 2.0}, "kept_back_bonds": {"to": "O", "length_Å": [2.168, 2.112], "ICOHP_eV": [-4.01, -4.71], "ICOBI": [0.471, 0.566]}}], "broken_back_bonds_in_the_cell": 0}, "levels_eV": {"about": "The edges are the highest filled and lowest empty levels on the mesh, from the vacuum over the top face. The whole slab's are often states of its untreated back, so the upper half's take only levels with a third or more of their weight above about the starting slab's middle, and can jump by 1 eV or more as a level crosses that share. They are a thin slab's, which may be surface states, and aren't the bulk's ionisation energy or electron affinity.", "edges": {"r²SCAN+rVV10": {"before": {"whole_slab": [-7.71, -3.46], "upper_half": [-8.09, -3.24]}, "after": {"whole_slab": [-7.68, -3.43], "upper_half": [-7.95, -3.1]}}, "HSE06": {"before": {"whole_slab": [-8.45, -3.1], "upper_half": [-8.83, -2.92]}, "after": {"whole_slab": [-8.42, -3.07], "upper_half": [-8.69, -2.69]}}}, "rise_of_the_vacuum_level_over_the_held_atoms'_potential": {"r²SCAN+rVV10": -0.03, "RPBE": -0.02, "rev-vdW-DF2": -0.02, "HSE06": -0.03}}, "other_structures": {"others_that_r²SCAN+rVV10_relaxed_to_within_0.01_to_0.2_eV_a_cell": 6}, "structure": {"about": "Relaxed in r²SCAN+rVV10, in Cartesian Å, and without its 56 deepest atoms.", "cell": [[10.179, 0.0, 0.0], [0.0, 10.368, 0.0], [0.0, 0.0, 29.0]], "added": ["F 7.87 9.36 12.28", "F 2.70 4.07 12.17", "F 7.78 3.99 12.13", "F 7.81 1.48 11.95", "F 0.26 4.19 11.52", "F 5.37 4.20 11.49"], "others": ["O 2.65 6.85 11.94", "O 2.63 1.35 11.93", "O 7.62 6.73 11.92", "O 5.26 9.36 11.76", "O 0.51 9.40 11.61", "Hf 9.12 0.06 11.06", "Hf 3.74 5.51 11.03", "Hf 8.78 5.50 11.02", "Hf 3.94 0.25 11.01", "Hf 6.62 8.16 10.95", "Hf 1.75 2.74 10.81", "Hf 1.56 7.98 10.74", "Hf 6.81 2.83 10.68", "O 0.05 1.64 10.42", "O 5.14 6.81 10.40", "O 5.19 1.64 10.37", "O 0.02 6.75 10.35", "O 3.12 9.13 9.83", "O 8.29 9.11 9.76", "O 3.20 3.93 9.72", "O 8.28 3.93 9.69", "O 7.85 1.32 9.42", "O 2.78 6.45 9.36", "O 2.79 1.33 9.35", "O 7.87 6.42 9.33", "O 5.89 8.87 9.02", "O 5.93 3.61 8.93", "O 0.86 3.57 8.93", "O 0.81 8.75 8.87", "Hf 4.36 7.58 8.53", "Hf 9.44 2.40 8.51", "Hf 4.32 2.42 8.46", "Hf 9.38 7.54 8.46", "Hf 7.16 10.16 8.10", "Hf 2.06 10.14 8.10", "Hf 2.06 4.93 8.07", "Hf 7.17 4.96 8.03"]}, "second_code": {"method": "r²SCAN+rVV10 single points on the same structures, in our DFT code and in VASP (600 eV), in eV. Both use one k-point, so they compare the codes and aren't converged values.", "O(surface) + 2 HF(g) → 2 F(surface) + H₂O(g)": {"our DFT code": -2.89, "VASP": -2.92}, "taking off HfF₄(g)": {"our DFT code": 6.98, "VASP": 7.14}}, "run_times": ["r²SCAN+rVV10 relaxation of the starting surface in our DFT code, with other functionals' single points, 2 runs (96 atoms): 621 to 896 s each on 16 vCPUs (AMD EPYC).", "r²SCAN+rVV10 relaxations of a gas in our DFT code, with other functionals' single points, 5 runs (2 to 5 atoms): 143 to 1,851 s each on 8 vCPUs (AMD EPYC).", "relaxations with the treatment undone, on the learned potential PET-MAD-S (1.6): 146 s on 16 vCPUs (Intel Xeon).", "HSE06 single points in our DFT code, from r²SCAN+rVV10's states, 2 runs (96 to 99 atoms): 2,019 to 3,118 s each on 32 vCPUs (Intel Xeon).", "basin hopping on the learned potentials PET-MAD-XS and PET-MAD-S (1.6), 2 runs (99 atoms): 1,467 to 1,898 s each on 16 vCPUs (AMD EPYC).", "relaxations with a learned potential, and not DFT, 3 runs (99 atoms): 2 to 23 s each on one shared H100.", "r²SCAN+rVV10 relaxations of a coverage's candidates in our DFT code, with other functionals' single points (99 atoms): 4,106 s on 16 vCPUs (Intel Xeon).", "r²SCAN+rVV10 relaxations of the surfaces that products leave behind, in our DFT code, with other functionals' single points (94 atoms): 1,134 s on 16 vCPUs (Intel Xeon).", "single point with r²SCAN+rVV10 in our DFT code, 3 runs (94 to 99 atoms): 80 to 155 s each on 16 vCPUs (AMD EPYC, Intel Xeon)."]}